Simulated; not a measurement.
{"formula": "Cs2Th(NO3)6", "space_group": "P2_1/c", "property": "lattice thermal conductivity", "of": {"temperature_K": 300}, "method": {"name": "the phonons' Boltzmann equation with three-phonon, four-phonon and isotope scattering, and wave-like tunnelling between branches, on forces from r²SCAN", "program": "The DFT code, phono3py 4.13 and FourPhonon 1.3, with our own scripts for the force constants", "known_error": "In our tests near 300 K, some in PBEsol, crystals that were too anharmonic for this method or had imaginary modes came out at 0.3 to 4 times the measured value."}, "notes": ["Wavevectors q are in the reciprocal axes of the conventional cell.", "The vibrations are calculated without spin–orbit coupling, which can shift them with such heavy atoms.", "The remaining notes are on the crystal's structure and ground state.", "The gap in r²SCAN is typically 20 to 30% too narrow, by our tests."], "caution": "Some of these results are doubtful; see the notes after them.", "structure": {"cell": {"a": 8.278, "b": 7.236, "c": 15.675, "beta": 120.63}, "sites": [["Cs", "4e", 0.355, 0.2387, 0.3383], ["Th", "2a", 0, 0, 0], ["N", "4e", 0.115, 0.7387, 0.8913], ["N", "4e", 0.2051, 0.7467, 0.1758], ["N", "4e", 0.3353, 0.2444, 0.062], ["O", "4e", 0.0205, 0.6136, 0.3519], ["O", "4e", 0.0309, 0.7303, 0.1147], ["O", "4e", 0.1402, 0.6247, 0.8429], ["O", "4e", 0.1771, 0.7211, 0.9836], ["O", "4e", 0.2263, 0.2309, 0.5956], ["O", "4e", 0.282, 0.6078, 0.6654], ["O", "4e", 0.2955, 0.633, 0.2392], ["O", "4e", 0.3107, 0.0934, 0.0141], ["O", "4e", 0.4536, 0.1449, 0.5725]], "relaxed_in": "r²SCAN", "starting_structure": "a measured one from the Crystallography Open Database"}, "values": {"conductivity_W_per_m_K": null}, "ground_state": {"method": "r²SCAN", "program": "dft", "energy_above_hull_meV_per_atom": 0, "magnetic_order": "none"}, "notes_on_the_results": {"notes": ["The conductivity isn't settled, since the calculation gives its phonons a mean width of 22.8% of their frequencies, counting none as over 100%, which is too wide for the method, whose limit is 8%. That width may be the method's error, since the crystal has stiff bonds, with phonons up to 1590 cm⁻¹, and where such bonds swing, as in a molecular ion, this method can overstate four-phonon scattering. Without four-phonon scattering, whose calculated rates are unsure once they are so high, the mean width would be 5.5%. The fitted force constants give no imaginary phonon.", "The solution itself came to 0.54 W/(m K), as a mean over directions. That and the figures below may be far off, and count as no values. In our tests, crystals that were too anharmonic mostly came out at 0.4 to 0.9 times their measured conductivities, but CuI at 4 times. The force constants were fitted to the forces in 70 randomly displaced supercells, with Born charges found by perturbation theory with r²SCAN.", "By direction, the solution came to 0.52 W/(m K) along a, 0.57 along b and 0.52 along c.", "The heat capacity is 1.76 MJ/(m³ K). In displacements as large as classical thermal motion's, the cubic forces are 13% of the harmonic ones. The strongest bonds set that figure, which says little of a loosely held atom. Over all the modes, most of which carry little heat, the phonons' widths are on average 22.8% of their frequencies, and would be 5.5% without four-phonon scattering. Four-phonon collisions make 48% of the scattering of those that carry the heat.", "Half of the heat is carried by phonons below 22 cm⁻¹, and nine tenths below 61, in a spectrum that reaches 1590 and whose widest gap runs from 250 to 710. Half is carried by free paths of over 1.9 nm, in modes that hold 0.93% of the heat capacity. Half is carried by phonons that are faster than 1.1 km/s, and half by those that live longer than 1.8 ps. These medians follow whichever modes still carry the heat, so more scattering can raise them.", "By frequency, in steps of 20 cm⁻¹ from zero, the shares of the heat are 47, 31, 12, 3, 1, 0, 0 and 0%, with 5% above 160. By branch, counted from the lowest at each wavevector, the first 6 carry 22, 25, 10, 9, 5 and 4%, and the other 156 together 26%.", "These are the 8 modes with the largest shares of the heat on this mesh of 75 wavevectors, each with its number of equivalent wavevectors, its frequency, speed and lifetime, and their joint share: branch 2 at q = (1/5, 0, −1/3), ×2, 13 cm⁻¹, 1.4 km/s, 7.4 ps, 4.6%; branch 2 at q = (0, 0, 1/3), ×2, 13 cm⁻¹, 1.4 km/s, 5.6 ps, 3.6%; branch 3 at q = (1/5, 0, −1/3), ×2, 19 cm⁻¹, 2.1 km/s, 2.5 ps, 3.4%; branch 1 at q = (0, 1/5, 0), ×2, 13 cm⁻¹, 1.3 km/s, 5.2 ps, 3.4%; branch 1 at q = (0, 0, 1/3), ×2, 9 cm⁻¹, 1.1 km/s, 7.5 ps, 3.2%; branch 2 at q = (1/5, 0, 0), ×2, 13 cm⁻¹, 1.3 km/s, 4.6 ps, 2.7%; branch 2 at q = (0, 1/5, 1/3), ×4, 17 cm⁻¹, 1.3 km/s, 2.6 ps, 2.6%; branch 2 at q = (1/5, 1/5, −1/3), ×4, 17 cm⁻¹, 1.2 km/s, 2.9 ps, 2.4%. The modes nearest Γ also stand for the longer waves that the mesh misses, so their shares, and those of the lowest frequencies, depend on the mesh. The four-phonon rates are sampled at random, so the lifetime and share of a mode that is scattered mostly that way can be far off.", "It would be 16% higher without four-phonon scattering, the same with one isotope of each element, and the same by relaxation times. Tunnelling between modes gives 86% of it, or 0.46 W/(m K), which is left out of the shares of the heat above. Our own correction for the longest sound waves, which phono3py's mesh samples poorly, gives 3% of the conductivity. In grains of 100 nm, whose walls scatter every phonon, it is 0.53 W/(m K), or 98% as much. That includes 0.46 W/(m K) of tunnelling, which was calculated again with the walls' scattering added to the modes' widths. Of the heat in those grains, tunnelling aside, half is carried below 22 cm⁻¹ and nine tenths below 61, and the lowest three branches carry 55%. With tunnelling, the conductivity within such a grain is 0.52 W/(m K) along a, 0.57 along b and 0.52 along c. Tunnelling isn't calculated again for the mean values without four-phonon scattering and with one isotope of each element, but is held at 0.46 W/(m K).", "By the fitted force constants, the lowest optical mode at Γ is 23 cm⁻¹, moving the atoms mostly along a, with 34% of its kinetic energy on Cs, 32% on Th and 27% on O; and the lowest mode of the waves that double the cell, at q = (0, 0, 1/2), is 13 cm⁻¹, moving the atoms mostly along a, with 33% of its kinetic energy on Cs, 32% on O and 27% on Th. Under 40 cm⁻¹ the fit can be off by tens of cm⁻¹, and can hide a weak instability. A mode can be low because its atoms are heavy, so these shares needn't show which atom is held most loosely.", "At 300 K its phonons are strongly damped. Heat then also shifts their frequencies, which is left out, and can change the value by a third or more. The widths and the four-phonon share may be too high, and the conductivity too low, since the crystal has stiff bonds, with phonons up to 1590 cm⁻¹, and where such bonds swing, as in a molecular ion, this method can overstate four-phonon scattering.", "In its harmonic spectrum, by frozen waves, a mode at Γ or on the zone's boundary is too soft, beside the calculation's noise, to be sure of its frequency or that it's real."]}, "run_times": {"this_property": ["Drawing of randomly displaced supercells: 9 s on 4 vCPUs (Intel Xeon).", "r²SCAN single point, 74 runs: from 10 s (162 atoms, 2 k-points) to 98 s (270 atoms, 2 k-points) on 16 vCPUs, summing to 42 min.", "r²SCAN DFPT permittivity and Born charges with their ground state (54 atoms, 18 k-points, further k-points of its own for the field's response): 29 s on 16 vCPUs (AMD EPYC).", "phono3py and FourPhonon, phonon Boltzmann transport with three-phonon scattering and randomly sampled four-phonon processes, after a fit of force constants to given forces (54 atoms, 75 three-phonon q-points): 22 min on 16 vCPUs (Intel Xeon).", "Together these used 17 vCPU-hours."]}}